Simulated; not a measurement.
{"formula": "Ag2OF3", "space_group": "P-1", "property": "effective masses", "method": {"name": "r²SCAN+rVV10 without spin–orbit coupling or phonons, as the bare bands' conductivity masses, averaged over each edge's carriers at 300 K", "program": "The DFT code and BoltzTraP2 26.3.1", "known_error": "We have no test on magnets or on bands as narrow as its holes', whose masses depend strongly on the functional, and whose real carriers often hop as small polarons."}, "notes": ["A carrier's mass is the harmonic mean over directions.", "The distance to the next band is the least at one k-point, among the states within 0.1 eV of the edge.", "The moments are held in their order, which a real crystal may have lost at 300 K. Another order, even of nearly the same energy, can halve or double a heavy mass.", "Values are capped at 50 mₑ. A heavier mass is only rough, and the interpolation's noise can make it far too light.", "The remaining notes are on the crystal's structure and ground state.", "Without a U, the gap in r²SCAN+rVV10 of a compound with moments on an open d shell can be several times too narrow.", "r²SCAN+rVV10 can choose the wrong magnetic order, or give one to a crystal that really has none."], "caution": "Some of these results are doubtful; see the notes after them.", "values": {"electron_mass_mₑ": 1.3, "electron_masses_by_direction_mₑ": {"along a": 0.45, "at 18° from b": 8.5, "at 17° from the normal to the ab plane": "over 50"}, "electron_density_of_states_mass_mₑ": 5.1, "effective_density_of_conduction_states_at_300_K_per_cm3": 2.9e+20, "distance_to_the_next_conduction_band_of_its_spin_eV": 0.06, "hole_mass_mₑ": 8.4, "hole_masses_by_direction_mₑ": {"at 16° from [01−1]": 4.8, "at 17° from a": 8.5, "at 13° from [111]": 32}, "hole_density_of_states_mass_mₑ": 9.4, "effective_density_of_valence_states_at_300_K_per_cm3": 7.3e+20, "distance_to_the_next_valence_band_of_its_spin_eV": 0.13}, "structure": {"cell": {"a": 4.157, "b": 6.611, "c": 6.631, "alpha": 110.39, "beta": 102.48, "gamma": 93.69}, "sites": [["Ag", "2i", 0.3666, 0.1317, 0.1747], ["Ag", "2i", 0.0621, 0.4214, 0.756], ["O", "2i", 0.3991, 0.9836, 0.5505], ["F", "2i", 0.0436, 0.1686, 0.8743], ["F", "2i", 0.4336, 0.5607, 0.2346], ["F", "2i", 0.0761, 0.7016, 0.6779]], "relaxed_in": "r²SCAN+rVV10", "starting_structure": "a calculated one from the Alexandria database"}, "ground_state": {"method": "r²SCAN+rVV10", "program": "dft", "energy_above_hull_meV_per_atom": 43, "magnetic_order": "antiferromagnetic"}, "notes_on_the_results": {"notes": ["Electrons: 0.45 mₑ along a, 8.46 at 18° from b and 85 at 17° from the normal to the ab plane, with a harmonic mean of 1.28. Their density-of-states mass, with all bands and valleys, is 5.10 mₑ. At the edge's own wavevector, the next band of its spin lies 0.25 eV higher. Among the states within 0.1 eV of the edge, that vertical distance falls to about 0.06 eV.", "The gap of these bands, 0.35 eV, is well under HSE06's, 1.80, so their edges may be other states than the real ones, or have other shapes.", "The magnetic cell is twice as large as the crystal's primitive cell. That folds the bands, so the next band can be the same one, brought from another wavevector.", "The remaining notes are on the crystal's structure and ground state.", "The crystal's relaxation moved far from the starting structure.", "The crystal's strongest bonds, judged by their lengths, formed layers before its relaxation, and now form a three-dimensional network."]}, "run_times": {"this_property": ["r²SCAN+rVV10 single point with band energies, 6 runs (24 atoms, 294 k-points, spin-polarised): from 33 s (bands at 1 k-point) to 2.3 min (bands at 320 k-points) on 16 vCPUs (AMD EPYC), summing to 8.1 min.", "BoltzTraP2, band interpolation and Boltzmann transport (24 atoms, 12 bands, 622 irreducible k-points): 11 s on 4 vCPUs (AMD EPYC).", "Together these used 2.2 vCPU-hours."]}}